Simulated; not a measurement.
{"molecule": "GeH(OH)3", "what": "The cross section and rate for the ionisation of trihydroxygermane by electrons, with its polarisability, in the gas", "formula": "H4GeO3", "ligands": {"OH": "hydroxo"}, "about": "Each species is calculated as one molecule in vacuum, in its lowest form found. Molecules are chosen to fill series, and some have never been made.", "series": ["The ions of MH(OH)3, in the gas", "The ions of Ge(OH)3X, in the gas", "The ions of GeHX3, in the gas", "The ions of GeH₄₋ₙ(OH)ₙ, in the gas", "The ions of GeH(OH)ₙ, in the gas"], "method": {"structure": "The lowest form found of the neutral, a singlet, from starts that the learned potential OrbMol-v2 proposed. It was relaxed in ωB97X-D3(BJ), in PySCF.", "cross_section": "The binary-encounter-Bethe (BEB) model of Kim and Rudd (Phys. Rev. A 50, 3954), a formula with no fitted constant, on the binding and kinetic energies of Hartree–Fock orbitals from PySCF 2.15.1. Those are in def2-TZVP. The level with the largest share (77%) of the orbital that ωB97X-D3(BJ)'s ion lacks is moved to ωB97M-V's vertical ionisation energy, as is any that lies above that, and the others keep Hartree–Fock's energies, which are often too deep. The rates depend strongly on those levels, so they're rougher than the peak. It's the total over all the ions that a collision gives, but leaves out excitation followed by autoionisation. Orbitals of like energies are listed together. Atoms beyond Ne have that basis uncontracted, and SBKJC core potentials, after Huo and Kim (Chem. Phys. Lett. 319, 576). Ionisation from those cores is left out.", "on_G₀W₀'s_levels": "The same sum, on ωB97X-D3(BJ)'s orbitals in that basis, with their binding energies from PySCF's G₀W₀ (density-fitted, by analytic continuation), and with no level moved. Each estimates a band of the photoelectron spectrum, without spin–orbit coupling, though beyond about 20 eV a real band often breaks up into satellites. Levels that DFT puts deeper than 40 eV only keep DFT's energies, and are marked so. A level's make-up is Löwdin's, in the free atoms' orbitals.", "dipole_and_polarisability": "ωB97M-V without its VV10 term, in PySCF, with all electrons in x2c-TZVPPall and diffuse functions. The polarisability is the electronic part alone, from the dipole in small static fields."}, "checks_against_measurements": ["On 13 measured peak cross sections of main-group molecules (etchants, CO2 and halides of Si, Ga, Ge and Sn), BEB on Hartree–Fock's levels is off by a mean of 1.54 Å² (20.6%), and it misses the limits that were set beforehand (20% in values, 50% in their differences, and 85% of those with the right sign). Its mean signed error is -9.8%, and its largest is 3.71 Å². Its differences between related molecules are 38% off, and 10 of the 11 that are clearly not zero have the right sign. On those 13, BEB on G₀W₀'s levels is off by 22.7%, and misses the limits too. On 7 more (alcohols, oxides of nitrogen and C2H2), which are too few to judge, the two are off by 12.5% and 20.6%, or 16.1% and 19.5% with a rough value for SiMe4.", "The rates, and the cross sections away from the peak, aren't checked.", "On 240 measured photoelectron bands up to 20 eV, of 50 small closed-shell molecules with no metal (matched in order), G₀W₀ is off by a mean of 0.24 eV (1.6%) and at most 1.0 eV, which passes the limit of 3% that was set beforehand. On 58 measured first bands of closed shells, many with heavy atoms, G₀W₀ is off by a mean of 0.15 eV (1.3%) and at most 0.5 eV, which passes the limit of 3% that was set beforehand. Radicals' aren't checked.", "On 16 measured polarisabilities (of hydrides, halides, three metallocenes and OsO4), ωB97M-V is off by a mean of 0.31 Å³ (3.6%), which passes the limit of 6% that was set beforehand, as do its trends. It had no case like this one, so this counts as unchecked."], "vertical_ionisation_energy_eV": {"ωB97M-V": 11.57, "PBE0-D3(BJ)": 11.18, "r²SCAN-D4": 10.81, "B2GP-PLYP-D3(BJ)": 11.68, "CCSD(T)": 11.82}, "Hartree–Fock_orbitals_[binding_eV,kinetic_eV,electrons]": [[13.1, 47.1, 2, "moved to the ionisation energy"], [13.5, 61.7, 2], [13.8, 59.1, 2], [14.4, 56.9, 2], [14.9, 55.2, 2], [15.7, 39.8, 2], [16.2, 55.2, 2], [18.6, 49.3, 4], [21.1, 34.9, 2], [35.8, 72.9, 4], [36.7, 67.1, 2], [559.5, 794.4, 6]], "BEB_cross_section_Å²": {"12 eV": 0.0304, "15 eV": 0.392, "20 eV": 1.86, "30 eV": 4.54, "50 eV": 7.1, "70 eV": 7.96, "100 eV": 8.13, "200 eV": 6.9, "500 eV": 4.26, "1000 eV": 2.64}, "its_peak": {"eV": 91, "Å²": 8.15}, "BEB_rate_coefficient_for_Maxwellian_electrons_m³_per_s": {"kT = 2 eV": {"value": 6.2e-17, "with_the_methods'_highest_and_lowest_ionisation_energies": [5.7e-17, 8.3e-17]}, "kT = 3 eV": {"value": 7.4e-16, "with_the_methods'_highest_and_lowest_ionisation_energies": [7.1e-16, 8.7e-16]}, "kT = 5 eV": {"value": 6.6e-15, "with_the_methods'_highest_and_lowest_ionisation_energies": [6.4e-15, 7.2e-15]}, "kT = 10 eV": {"value": 4.3e-14, "with_the_methods'_highest_and_lowest_ionisation_energies": [4.3e-14, 4.5e-14]}}, "on_G₀W₀'s_levels": {"G₀W₀_levels_[binding_eV,kinetic_eV,electrons,make-up]": [[12.0, 59.3, 4, "90% O 2p"], [12.4, 59.7, 2, "95% O 2p"], [13.1, 58.0, 2, "89% O 2p"], [13.5, 56.4, 2, "86% O 2p"], [14.4, 48.4, 2, "72% O 2p"], [14.8, 42.5, 2, "47% O 2p, 26% H 1s"], [17.4, 50.4, 4, "71% O 2p"], [19.8, 34.0, 2, "51% O 2p, 29% Ge 4s"], [31.0, 73.6, 4, "74% O 2s"], [31.8, 66.2, 2, "69% O 2s"], [523.0, 793.9, 6, "100% O 1s", "DFT's"]], "BEB_cross_section_Å²": {"12 eV": 0.00632, "15 eV": 0.703, "20 eV": 2.53, "30 eV": 5.46, "50 eV": 8.23, "70 eV": 9.09, "100 eV": 9.19, "200 eV": 7.71, "500 eV": 4.73, "1000 eV": 2.91}, "its_peak": {"eV": 87, "Å²": 9.24}, "BEB_rate_coefficient_for_Maxwellian_electrons_m³_per_s": {"kT = 2 eV": 9.4e-17, "kT = 3 eV": 1.1e-15, "kT = 5 eV": 8.7e-15, "kT = 10 eV": 5.3e-14}, "agreement": "Its first level, at 11.89 eV, is 3% above ωB97M-V's vertical ionisation energy. Its peak is 13% above that on Hartree–Fock's levels, and its rate at kT = 3 eV is 43% above theirs."}, "in_ωB97M-V": {"dipole_moment_D": 1.3, "mean_polarisability_Å³": 6.31}, "atoms_in_ωB97X-D3(BJ)_Å": "Ge 0.000 0.000 0.000; H 0.494 -1.153 -0.864; O 1.441 0.848 0.570; H 1.273 1.387 1.349; O -1.082 1.121 -0.848; H -0.627 1.724 -1.440; O -0.976 -0.546 1.363; H -1.827 -0.099 1.383", "run_times": ["ωB97X-D3(BJ) relaxations of a neutral species, with its vibrations, and its single points in four functionals and with spin–orbit coupling, and its ions at that structure, its Hartree–Fock orbitals and its dipole in small fields, in PySCF (8 atoms): 488 s on 4 vCPUs (AMD EPYC).", "ωB97X-D3(BJ) single points of a neutral and its cation, with the neutral's Hartree–Fock orbitals and G0W0 levels, in PySCF (8 atoms): 40 s on 4 vCPUs (Intel Xeon)."]}